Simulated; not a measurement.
{"formula": "K2P2S6", "space_group": "Immm", "property": "electric field gradients and quadrupole couplings", "method": {"name": "r²SCAN+rVV10", "program": "dft", "known_error": "In our tests on 74 crystals, 83 quadrupole couplings of various elements lay typically 10% from the measured ones, and within 25% four times in five, though small ones can be far off."}, "notes": ["The gradients are for atoms at rest. Vzz is the tensor's principal value of largest size. A coupling is the size of eQVzz/h, for the isotope's tabulated quadrupole moment Q (Stone, IAEA, INDC(NDS)-0833, 2021). A site's number counts its element's sites in the structure's order.", "The remaining notes are on the crystal's structure and ground state.", "The gap in r²SCAN+rVV10 is typically 20 to 30% too narrow, by our tests."], "structure": {"cell": {"a": 6.828, "b": 8.12, "c": 9.082}, "sites": [["K", "4g", 0, 0.2581, 0], ["P", "4i", 0, 0, 0.3383], ["S", "4h", 0, 0.1926, 0.5], ["S", "8m", 0.2478, 0, 0.2267]], "relaxed_in": "r²SCAN+rVV10", "starting_structure": "a calculated one from the Materials Project"}, "values": {"sites": {"K": {"Vzz_1e21_V_per_m2": 0.95, "asymmetry": 0.46, "Vzz_axis": "along b", "isotope": "39K", "quadrupole_coupling_size_MHz": 1.38, "highest_NQR_line_MHz": 0.716}, "P": {"Vzz_1e21_V_per_m2": -4.94, "asymmetry": 0.5}, "S1": {"Vzz_1e21_V_per_m2": -19.9, "asymmetry": 0.58, "isotope": "33S", "quadrupole_coupling_size_MHz": 33.4, "highest_NQR_line_MHz": 17.6}, "S2": {"Vzz_1e21_V_per_m2": 18.4, "asymmetry": 0.12, "isotope": "33S", "quadrupole_coupling_size_MHz": 30.9, "highest_NQR_line_MHz": 15.5}}}, "ground_state": {"method": "r²SCAN+rVV10", "program": "dft", "energy_above_hull_meV_per_atom": 0, "magnetic_order": "none"}, "run_times": {"this_property": ["r²SCAN+rVV10 single point with electric field gradients (10 atoms, 144 k-points): 13 s on 4 vCPUs (AMD EPYC)."]}}